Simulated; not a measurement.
{"formula": "Ru2Rh9Pt", "space_group": "P4/mmm", "property": "Bader charges", "method": {"name": "r²SCAN, with Bader's analysis of the density", "program": "our DFT code", "known_error": "In our tests on over 100 crystals, our DFT code's and VASP's mean charges of an element differed by 0.01 e in the median, and by about 0.3 e at most, in perchlorates, where our DFT code's match a calculation with all the electrons."}, "notes": ["Sites are numbered by element in the order of the structure's list, and are given only where an element's atoms differ by 0.05 e or more.", "A Bader charge is not an oxidation state: in a salt it's usually smaller, and in an alloy it also counts how the atoms share the space.", "Our own script averages the atoms' charges, and gives any maximum of the density on a bond between two like atoms of a non-metal or metalloid to those atoms.", "Electrons between the atoms, as in an electride, count as an atom's unless the density has a maximum there.", "The values leave out spin–orbit coupling."], "structure": {"cell": {"a": 3.803, "c": 11.456}, "sites": [["Ru", "2g", 0, 0, 0.331], ["Rh", "1c", 0.5, 0.5, 0], ["Rh", "2e", 0, 0.5, 0.5], ["Rh", "2h", 0.5, 0.5, 0.336], ["Rh", "4i", 0, 0.5, 0.1718], ["Pt", "1a", 0, 0, 0]], "relaxed_in": "r²SCAN", "starting_structure": "a calculated one from the Alexandria database"}, "values": {"mean_charges_e": {"Ru": 0.23, "Rh": -0.01, "Pt": -0.35}, "charges_of_unlike_sites_e": {"Rh1": 0.08, "Rh2": -0.08, "Rh3": -0.05, "Rh4": 0.02}, "mean_basin_volumes_Å3": {"Ru": 13.4, "Rh": 13.7, "Pt": 15.9}}, "ground_state": {"method": "r²SCAN", "program": "our DFT code", "energy_above_hull_meV_per_atom": 14, "magnetic_order": "none"}, "run_times": {"this_property": ["Our DFT code, r²SCAN single point with Bader charges (12 atoms, 486 k-points): 34 s on 4 vCPUs (Intel Xeon)."]}}